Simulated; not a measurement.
{"formula": "LaLuS3", "space_group": "Cmcm", "property": "orbital make-up of the electronic states", "method": {"name": "r²SCAN, with Löwdin's projections of the states", "program": "our DFT code", "known_error": "In our tests on 61 crystals, our DFT code and VASP agreed within 0.05 eV on a centre and 1 point on a share nine times in ten, but another choice of orbitals often changes a share by 10 to 60% of itself, and typically moves a centre by 0.1 eV, or by 0.3 for an early metal's d and 0.7 for a metal's p."}, "notes": ["Our DFT code projects the states on free atoms' orbitals, made orthogonal by Löwdin's method, and our own script averages over energy, so counts and shares are approximate.", "A shell's centre is the mean energy of the middle 80% of its filled states, over all its element's atoms, and its marks are the means around their 10% and 90% points. Its count includes its share of the bonds, so a formally empty shell has one too.", "The shares of the highest filled and the lowest empty state are means over any states that are degenerate with them. Those within 0.3 eV can differ, since a flatter band nearby can outweigh that state.", "The rest of the states lies in shells that aren't named, such as most elements' outer s, or in no orbital, as between the atoms. Most metals' empty p shells aren't projected on, so their neighbours' counts and shares take in part of that weight.", "The d shells of La and Lu are wide enough to take in part of the neighbours' states, so their weight in the filled states can be too high.", "The f shell of La is empty in the free atom, so its count is mixed in from other states, and its weight in the filled states depends much on the projection.", "r²SCAN puts the empty f levels of La too low, so their share of the lowest empty states can be too high.", "r²SCAN puts Lu's filled 4f levels too high, so their centre is too shallow.", "These states are calculated without spin–orbit coupling, which would split Lu 4f."], "values": {"filled_shells": {"La 5d": {"electrons_per_atom": 1.7, "centre_eV": null, "lower_mark_eV": null, "upper_mark_eV": -1.3}, "La 4f": {"electrons_per_atom": 0.2, "centre_eV": -1.74, "lower_mark_eV": -4.6, "upper_mark_eV": -0.8}, "Lu 5d": {"electrons_per_atom": 1.9, "centre_eV": null, "lower_mark_eV": null, "upper_mark_eV": -1.5}, "Lu 4f": {"electrons_per_atom": 14.0, "centre_eV": -4.09, "lower_mark_eV": -4.2, "upper_mark_eV": -4.0}, "S 3p": {"electrons_per_atom": 4.7, "centre_eV": -2.23, "lower_mark_eV": -3.7, "upper_mark_eV": -1.0}}, "shares_within_0.3_eV_of_the_valence_band_top_percent": {"S 3p": 92, "Lu 5d": 2, "La 4f": 1, "Lu 4f": 1, "the rest": 2}, "shares_within_0.3_eV_of_the_conduction_band_bottom_percent": {"La 5d": 46, "Lu 5d": 37, "S 3p": 6, "La 4f": 5, "the rest": 6}, "shares_of_the_highest_filled_state_percent": {"S 3p": 96, "Lu 4f": 1, "La 4f": 1, "La 5d": 1, "the rest": 2}, "shares_of_the_lowest_empty_state_percent": {"La 5d": 47, "Lu 5d": 39, "S 3p": 5, "La 4f": 4, "the rest": 6}}, "structure": {"cell": {"a": 3.921, "b": 12.634, "c": 9.545}, "sites": [["La", "4c", 0, 0.254, 0.25], ["Lu", "4a", 0, 0, 0], ["S", "4c", 0, 0.917, 0.25], ["S", "8f", 0, 0.3602, 0.5612]], "relaxed_in": "r²SCAN", "starting_structure": "a calculated one from the Open Quantum Materials Database"}, "ground_state": {"method": "r²SCAN", "program": "our DFT code", "energy_above_hull_meV_per_atom": 0, "magnetic_order": "none"}, "notes_on_the_results": {"notes": ["Part of La 5d lies far down, among the s bands, which pull its lower mark down to −11.9 eV, and can pull its centre too, which comes out at −3.53 eV, so neither is given as a value.", "Part of Lu 5d lies far down, among the s bands, which pull its lower mark down to −11.9 eV, and can pull its centre too, which comes out at −4.08 eV, so neither is given as a value.", "Energies are from the valence-band top, and states are counted down to −12 eV, or −17 for La 5d, Lu 5d and S 3p. A shell may have gaps between its marks, so its centre is a mean and needn't be a level. Weight in a distant band can pull a mark far out, and the centre too.", "The remaining notes are on the crystal's structure and ground state.", "At its size, the gap in r²SCAN is typically 20 to 40% too narrow, by our tests, and can be under half the real one."]}, "run_times": {"this_property": ["Our DFT code, r²SCAN single point with density of states (10 atoms, 147 k-points, 1,350-point k-mesh for the density of states): 21 s on 16 vCPUs (AMD EPYC)."]}}